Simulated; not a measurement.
{"formula": "Nb12Al3Sn", "space_group": "Pmmm", "property": "plasma frequency and Fermi velocity", "method": {"name": "r²SCAN", "program": "The DFT code and BoltzTraP2 26.3.1", "known_error": "In our tests on 28 metals, its plasma frequencies missed the measured ones by 13% in the median and were mostly too high, most of all in the magnets Fe and FeSn, at 1.7 and 2.6 times the measured."}, "notes": ["BoltzTraP2 interpolated the bands from 6084 irreducible k-points. The sums over the Fermi surface are at 300 K, without spin–orbit coupling. The plasma frequency is Drude's, unscreened. All electrons are taken to have one mean free path λ, which isn't calculated. Correlations that make electrons heavier are left out."], "values": {"plasma_frequency_eV": 3.05, "rms_fermi_velocity_1e5_m_per_s": 2.17, "resistivity_times_mean_free_path_1e-16_ohm_m2": 12.7, "lowest_plasma_frequency_eV": 2.94, "highest_plasma_frequency_eV": 3.23, "resistivity_times_mean_free_path_along_best_axis_1e-16_ohm_m2": 11.2, "resistivity_times_mean_free_path_along_worst_axis_1e-16_ohm_m2": 13.9}, "structure": {"cell": {"a": 5.208, "b": 5.239, "c": 10.401}, "sites": [["Nb", "2i", 0.2601, 0, 0], ["Nb", "2j", 0.2391, 0, 0.5], ["Nb", "2r", 0, 0.5, 0.1243], ["Nb", "2r", 0, 0.5, 0.3677], ["Nb", "4v", 0.5, 0.2443, 0.2429], ["Al", "1f", 0.5, 0.5, 0], ["Al", "2q", 0, 0, 0.2506], ["Sn", "1h", 0.5, 0.5, 0.5]], "relaxed_in": "r²SCAN", "starting_structure": "a calculated one from the Alexandria database"}, "ground_state": {"method": "r²SCAN", "program": "dft", "energy_above_hull_meV_per_atom": 28, "magnetic_order": "none"}, "notes_on_the_results": {"notes": ["The plasma frequency is 3.23 eV along c, 2.98 along a and 2.94 along b, with a root mean square of 3.05. On their own k-mesh, these sums have 1.35 states per eV and atom at the Fermi level.", "The resistivity times λ is 11.2 × 10⁻¹⁶ Ω m² along c, 13.3 along a and 13.9 along b, with a harmonic mean of 12.7."]}, "run_times": {"this_property": ["r²SCAN single point with band energies, 18 runs (16 atoms, 180 k-points): from 16 s (bands at 150 k-points) to 50 s (bands at 1,014 k-points) on 16 vCPUs, summing to 10 min.", "BoltzTraP2, band interpolation and Boltzmann transport, 5 runs (16 atoms): from 3 s (15 bands, 64 irreducible k-points) to 31 s (15 bands, 2,197 irreducible k-points) on 4 vCPUs, summing to 51 s.", "BoltzTraP2, band interpolation and Boltzmann transport (16 atoms, 15 bands, 6,084 irreducible k-points): 3.5 min on 32 vCPUs (AMD EPYC).", "Together these used 4.6 vCPU-hours."]}}